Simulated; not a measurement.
{"formula": "Y6CoBi2", "space_group": "P-62m", "property": "Bader charges", "method": {"name": "r²SCAN+rVV10, with Bader's analysis of the density", "program": "our DFT code", "known_error": "In our tests on over 100 crystals, our DFT code's and VASP's mean charges of an element differed by 0.01 e in the median, and by about 0.3 e at most, in perchlorates, where our DFT code's match a calculation with all the electrons."}, "notes": ["Sites are numbered by element in the order of the structure's list, and are given only where an element's atoms differ by 0.05 e or more.", "A Bader charge is not an oxidation state: in a salt it's usually smaller, and in an alloy it also counts how the atoms share the space.", "Our own script averages the atoms' charges, and gives any maximum of the density on a bond between two like atoms of a non-metal or metalloid to those atoms.", "Electrons between the atoms, as in an electride, count as an atom's unless the density has a maximum there.", "The values leave out spin–orbit coupling.", "The remaining notes are on the crystal's structure and ground state.", "r²SCAN puts the magnetic metals Cr, Fe and Co too low in energy beside many of their compounds, so one that has been made can seem unstable, most of all where that element is among its competing phases.", "r²SCAN+rVV10 can give a metal moments that are too large, or that the real one lacks, and can choose the wrong order."], "structure": {"cell": {"a": 8.334, "c": 4.149}, "sites": [["Y", "3f", 0.3979, 0, 0], ["Y", "3g", 0.7643, 0, 0.5], ["Co", "1a", 0, 0, 0], ["Bi", "2d", "1/3", "2/3", 0.5]], "relaxed_in": "r²SCAN+rVV10", "starting_structure": "a calculated one from the Materials Project"}, "values": {"mean_charges_e": {"Y": 1.21, "Co": -3.07, "Bi": -2.09}, "charges_of_unlike_sites_e": {"Y1": 1.28, "Y2": 1.14}, "mean_basin_volumes_Å3": {"Y": 20.7, "Co": 37.7, "Bi": 43.8}}, "ground_state": {"method": "r²SCAN+rVV10", "program": "our DFT code", "energy_above_hull_meV_per_atom": 15, "magnetic_order": "ferromagnetic"}, "run_times": {"this_property": ["Our DFT code, r²SCAN+rVV10 single point with Bader charges (9 atoms, 432 k-points, spin-polarised): 31 s on 16 vCPUs (AMD EPYC)."]}}